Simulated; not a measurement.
{"material": "amorphous SiO₂/largely crystalline HfO₂ with an oxide layer of 50% Al and 50% Tc", "family": "dipole layers between amorphous silica and largely crystalline hafnia", "design": {"dopant": "Tc", "codopant": "Al", "share": 50}, "added_cations_1e14_per_cm2": {"Al": 3.63, "Tc": 3.63}, "method": "Learned potentials made this structure. NEP89 quenched the two films, and PET-MAD relaxed them, and then, with every mass set to 25 u, melted the middle of the stack at 5000 K, held it at 3200 K for 4.5 ps, cooled it to 1400 K in 9 ps and then to 100 K, and relaxed it. r²SCAN at 500 eV (PAW, Γ point, dipole correction) then relaxed it for up to 12 steps, towards 0.12 eV/Å. Atoms tagged 0 stayed where the potentials put them, and those tagged 2 moved as one body. The undoped stacks' and crystalline oxides' values were calculated beforehand in the DFT code, with the same PAW files. A threshold shift is the vacuum step of a blank, which is the same stack with a layer of HfO₂, less this stack's. In trials with Tc alone, no chain of bonds joined the silica to the hafnia in 8 of 11 cells. The shift of such a cell is that of two separate faces with the oxide between them, and not of a bonded gate stack.", "check_against_measurements": "This method missed its check: for six elements, differences between mean shifts were 0.32 V off, where 0.25 was allowed and predicting no change gives 0.44. That supports a large change's direction, and not its size. The other quantities are unchecked. Measured with Al alone, in other stacks: +40 mV for each 10¹⁴/cm² (Suarez-Segovia et al., IEEE Electron Device Letters), and +0.12 V for 0.56 nm of its oxide (Zheng et al., IEEE Transactions on Electron Devices, 2022). No measured shift was compared for Tc.", "limits": "There is no silicon channel, gate metal or fixed charge, and the layer was put at the interface by hand. The potentials have no explicit long-range electrostatics. PET-MAD's energies favour large dipoles more than r²SCAN's do, so it probably exaggerates differences between layers. The slab's free faces can set its gap. The melt's height is fixed by an assumed volume for each oxide, which the added thickness mostly repeats.", "note": "This is one small glass. Its step scatters from glass to glass by 0.6 to 1.2 V, depending on the layer, so only the mean of many is a prediction. A state's shares are as the DFT code divides it among the atoms, and another division would give other shares.", "zero_of_the_shifts": "The blank only adds HfO₂ to HfO₂, which should shift nothing, yet its vacuum step lies 0.26 ± 0.05 V from that of the stack with no layer, for an unknown cause. So the zero of these shifts is unsure by about that much, and those from the blank were mostly more negative than the measured ones.", "r2SCAN": {"vacuum_step_hafnia_less_silica_eV": -0.915, "slab_gap_eV": 1.724, "highest_filled_state_shares": {"O": 0.95, "Si": 0.0, "Hf": 0.04, "Tc": 0.0, "Al": 0.01}, "lowest_empty_state_shares": {"O": 0.5, "Si": 0.01, "Hf": 0.01, "Tc": 0.49, "Al": 0.0}, "threshold_shift_V": -0.467, "largest_force_left_eV_per_angstrom": 0.118, "dopants": {"Al": {"effective_coordination_number": 4.05, "oxygen_bond_angstrom": 1.783, "share_of_its_oxygens_on_Si": 0.42, "share_of_its_oxygens_on_Hf": 0.17}, "Tc": {"effective_coordination_number": 3.89, "oxygen_bond_angstrom": 1.712, "share_of_its_oxygens_on_Si": 0.06, "share_of_its_oxygens_on_Hf": 0.31}}, "Si_O_Si_bridges": 45, "oxygens_on_one_Si": 6, "O_O_bonds": 0}, "structure_from_the_learned_potentials": {"cell_angstrom": [10.5, 10.5, 31.0], "elements": "O O O O O O O O Si O Si O O O Si O Si O O Si O Si O O Si Si Si O O O Si O O O Si O Si O O O Si O O O O O O O O Si Si Si Si O Si O O O O Si O O Si O Si O Si O O O Si Si Hf O O Hf Hf O O O O Hf O O O O O Hf O Hf O O O O Hf O O Hf O Hf O Hf O O O O O O Hf O O O O Hf Hf Hf O Hf O O Hf O O O Hf O Hf O O O Hf Hf O O Hf O Hf O O O Hf O Hf O O O Tc Al O O Al O Tc O Tc O O O O O O Tc O O O O O O Al O O Al", "tags": "0010101011011011001010000001111001010101011010001010001011110011101010112121222212122121111211212112121222112222121121221121221221221121111212111111111111111111111111111111", "positions_angstrom": [[5.346, 7.885, 5.788], [6.791, 5.822, 6.189], [8.69, 1.587, 12.474], [0.037, 2.566, 7.004], [6.594, 3.556, 12.569], [3.437, 4.273, 8.423], [8.743, 5.077, 12.499], [1.665, 0.792, 6.036], [2.606, 8.544, 10.554], [6.18, 0.26, 10.634], [1.586, 2.216, 6.798], [7.298, 4.889, 10.295], [10.257, 9.947, 12.31], [2.336, 8.826, 7.535], [7.271, 10.106, 9.594], [1.744, 3.503, 10.183], [7.77, 0.373, 6.637], [4.191, 5.452, 6.165], [6.578, 0.459, 13.275], [1.474, 7.513, 8.011], [4.217, 0.227, 12.242], [8.383, 5.905, 6.458], [7.542, 0.557, 8.233], [5.347, 9.317, 7.985], [9.937, 8.491, 6.248], [5.214, 8.133, 9.099], [2.143, 9.734, 6.174], [0.374, 3.685, 12.308], [6.86, 10.052, 16.216], [4.148, 8.148, 10.253], [9.469, 0.606, 11.469], [5.153, 6.782, 8.184], [8.458, 3.424, 8.324], [2.124, 1.689, 12.062], [2.932, 2.97, 9.238], [2.505, 10.15, 10.353], [5.375, 6.476, 6.587], [8.441, 8.019, 12.862], [8.534, 5.994, 8.084], [2.347, 8.182, 12.1], [9.028, 3.075, 6.826], [5.904, 8.667, 12.454], [9.864, 4.929, 10.115], [8.937, 9.77, 6.338], [0.6, 6.25, 12.028], [9.098, 7.178, 5.712], [3.725, 9.862, 5.733], [1.899, 6.135, 7.231], [8.671, 10.222, 10.377], [8.52, 4.809, 9.194], [6.888, 7.612, 13.224], [2.922, 4.879, 6.992], [5.168, 9.394, 6.356], [10.449, 7.977, 7.703], [9.651, 8.954, 13.444], [0.84, 8.941, 5.469], [6.768, 8.512, 9.623], [10.477, 1.579, 10.643], [2.454, 2.263, 17.076], [1.021, 2.602, 11.32], [6.382, 10.398, 5.923], [2.355, 1.893, 8.185], [1.415, 7.237, 12.983], [3.876, 2.011, 10.17], [5.734, 10.217, 12.103], [8.192, 1.866, 6.129], [3.212, 0.884, 11.176], [2.261, 3.598, 6.201], [1.701, 7.566, 9.618], [8.988, 4.465, 5.974], [10.136, 5.005, 11.719], [7.217, 4.899, 11.947], [3.914, 2.44, 25.105], [2.681, 3.535, 14.328], [2.625, 4.194, 25.475], [5.541, 0.589, 20.057], [1.248, 4.192, 24.006], [0.126, 9.443, 23.709], [7.906, 5.936, 23.515], [7.9, 9.437, 23.514], [8.44, 7.654, 17.125], [3.91, 9.44, 25.106], [7.901, 2.14, 17.523], [5.379, 5.941, 23.708], [5.064, 7.69, 25.527], [6.773, 4.228, 21.91], [2.652, 9.441, 23.523], [5.466, 4.311, 20.211], [1.382, 4.203, 21.838], [0.164, 4.135, 20.068], [6.574, 2.525, 20.049], [7.87, 7.689, 25.467], [6.781, 0.7, 21.859], [5.494, 0.941, 18.151], [1.247, 7.693, 24.007], [9.218, 7.677, 21.526], [2.619, 0.691, 25.477], [2.756, 9.539, 21.296], [1.96, 7.675, 21.775], [3.916, 5.94, 25.103], [5.772, 7.807, 17.759], [6.499, 4.192, 24.001], [1.589, 9.811, 19.764], [10.311, 7.693, 25.531], [5.066, 4.191, 25.528], [2.622, 7.694, 25.479], [4.01, 2.687, 19.716], [4.742, 4.61, 18.312], [9.159, 9.44, 25.098], [2.656, 5.944, 23.522], [0.128, 2.443, 23.709], [5.375, 9.443, 23.71], [4.382, 6.351, 20.425], [9.161, 2.442, 25.099], [3.021, 3.807, 18.357], [0.324, 0.76, 20.105], [5.062, 0.692, 25.53], [2.876, 2.464, 21.419], [7.869, 0.693, 25.463], [10.309, 0.692, 25.527], [8.12, 9.32, 21.453], [6.893, 5.904, 19.838], [7.872, 4.194, 25.476], [6.654, 7.699, 21.839], [6.492, 0.692, 23.998], [7.903, 2.45, 23.515], [5.726, 7.707, 19.693], [0.131, 5.944, 23.714], [10.313, 4.19, 25.529], [1.464, 0.782, 21.871], [1.246, 0.692, 24.005], [9.16, 5.94, 25.101], [6.922, 9.484, 19.841], [4.386, 9.177, 20.186], [6.495, 7.692, 23.997], [4.006, 4.181, 21.695], [2.748, 5.843, 21.378], [9.273, 0.497, 21.34], [3.988, 0.788, 21.45], [2.654, 2.438, 23.524], [8.093, 6.05, 21.447], [5.376, 2.443, 23.71], [8.035, 2.446, 21.372], [9.238, 4.347, 21.438], [2.423, 6.364, 13.968], [10.382, 3.825, 17.858], [1.978, 4.907, 14.972], [7.602, 0.108, 14.737], [0.318, 4.738, 14.987], [6.462, 6.199, 12.547], [6.377, 1.24, 16.693], [0.401, 8.031, 13.935], [9.631, 2.298, 17.382], [9.094, 9.807, 14.668], [3.193, 0.938, 16.137], [7.344, 1.844, 15.091], [4.814, 1.428, 15.649], [1.475, 2.494, 19.84], [1.975, 5.12, 19.526], [10.41, 0.847, 17.949], [9.441, 2.471, 19.812], [9.747, 7.561, 18.291], [2.518, 5.055, 16.603], [9.729, 6.115, 19.326], [9.605, 8.962, 19.259], [9.909, 2.25, 15.74], [3.212, 10.009, 16.999], [2.252, 0.668, 14.785], [6.775, 8.283, 16.459], [0.696, 7.603, 17.472], [6.68, 7.705, 14.816], [7.291, 2.186, 13.317]]}, "structure_after_r2SCAN": {"cell_angstrom": [10.5, 10.5, 31.0], "elements": "O O O O O O O O Si O Si O O O Si O Si O O Si O Si O O Si Si Si O O O Si O O O Si O Si O O O Si O O O O O O O O Si Si Si Si O Si O O O O Si O O Si O Si O Si O O O Si Si Hf O O Hf Hf O O O O Hf O O O O O Hf O Hf O O O O Hf O O Hf O Hf O Hf O O O O O O Hf O O O O Hf Hf Hf O Hf O O Hf O O O Hf O Hf O O O Hf Hf O O Hf O Hf O O O Hf O Hf O O O Tc Al O O Al O Tc O Tc O O O O O O Tc O O O O O O Al O O Al", "tags": "0010101011011011001010000001111001010101011010001010001011110011101010112121222212122121111211212112121222112222121121221121221221221121111212111111111111111111111111111111", "positions_angstrom": [[5.346, 7.885, 5.788], [6.791, 5.822, 6.189], [8.652, 1.638, 12.366], [0.037, 2.566, 7.004], [6.595, 3.61, 12.558], [3.437, 4.273, 8.423], [8.744, 5.15, 12.477], [1.665, 0.792, 6.036], [2.599, 8.575, 10.535], [6.183, 0.275, 10.615], [1.586, 2.216, 6.798], [7.299, 4.925, 10.292], [10.224, 9.986, 12.303], [2.336, 8.826, 7.535], [7.268, 10.102, 9.585], [1.742, 3.511, 10.175], [7.77, 0.373, 6.637], [4.191, 5.452, 6.165], [6.587, 0.477, 13.259], [1.474, 7.513, 8.011], [4.217, 0.279, 12.241], [8.383, 5.905, 6.458], [7.542, 0.557, 8.233], [5.347, 9.317, 7.985], [9.937, 8.491, 6.248], [5.214, 8.133, 9.099], [2.143, 9.734, 6.174], [0.342, 3.688, 12.286], [6.848, 10.226, 16.275], [4.137, 8.161, 10.241], [9.46, 0.628, 11.422], [5.153, 6.782, 8.184], [8.458, 3.424, 8.324], [2.107, 1.708, 12.063], [2.932, 2.97, 9.238], [2.511, 10.18, 10.337], [5.375, 6.476, 6.587], [8.373, 8.099, 12.863], [8.534, 5.994, 8.084], [2.311, 8.242, 12.082], [9.028, 3.075, 6.826], [5.837, 8.695, 12.394], [9.87, 4.918, 10.095], [8.937, 9.77, 6.338], [0.618, 6.254, 11.987], [9.098, 7.178, 5.712], [3.725, 9.862, 5.733], [1.899, 6.135, 7.231], [8.674, 10.212, 10.349], [8.52, 4.809, 9.194], [6.823, 7.691, 13.218], [2.922, 4.879, 6.992], [5.168, 9.394, 6.356], [10.449, 7.977, 7.703], [9.602, 9.009, 13.439], [0.84, 8.941, 5.469], [6.768, 8.508, 9.621], [10.492, 1.576, 10.601], [2.616, 2.52, 17.16], [1.008, 2.61, 11.304], [6.382, 10.398, 5.923], [2.355, 1.893, 8.185], [1.372, 7.286, 12.941], [3.879, 2.032, 10.18], [5.724, 10.255, 12.086], [8.192, 1.866, 6.129], [3.2, 0.912, 11.18], [2.261, 3.598, 6.201], [1.698, 7.58, 9.615], [8.988, 4.465, 5.974], [10.132, 5.021, 11.695], [7.215, 4.958, 11.947], [3.812, 2.968, 25.125], [2.464, 3.619, 14.405], [2.523, 4.721, 25.495], [5.413, 1.157, 20.063], [1.146, 4.72, 24.025], [0.024, 9.97, 23.729], [7.804, 6.463, 23.535], [7.799, 9.965, 23.534], [8.322, 7.747, 16.999], [3.809, 9.968, 25.126], [7.869, 2.476, 17.459], [5.277, 6.469, 23.728], [4.963, 8.218, 25.546], [6.687, 4.735, 21.928], [2.55, 9.968, 23.543], [5.405, 4.831, 20.23], [1.283, 4.704, 21.849], [0.097, 4.626, 20.071], [6.559, 3.056, 20.017], [7.768, 8.217, 25.487], [6.674, 1.242, 21.855], [5.435, 1.39, 18.1], [1.146, 8.221, 24.027], [9.105, 8.22, 21.428], [2.518, 1.218, 25.497], [2.656, 10.028, 21.315], [1.876, 8.172, 21.796], [3.814, 6.468, 25.123], [5.678, 8.128, 17.795], [6.398, 4.72, 24.02], [1.444, 10.268, 19.811], [10.209, 8.221, 25.55], [4.965, 4.719, 25.548], [2.52, 8.221, 25.499], [4.015, 3.064, 19.786], [4.631, 5.046, 18.358], [9.057, 9.968, 25.118], [2.554, 6.472, 23.542], [0.027, 2.971, 23.729], [5.273, 9.971, 23.73], [4.302, 6.865, 20.465], [9.059, 2.97, 25.119], [2.962, 4.162, 18.413], [0.259, 1.274, 20.146], [4.96, 1.22, 25.55], [2.813, 2.948, 21.465], [7.767, 1.221, 25.483], [10.207, 1.219, 25.547], [7.972, 9.845, 21.466], [6.815, 6.42, 19.867], [7.77, 4.722, 25.496], [6.552, 8.22, 21.858], [6.39, 1.22, 24.018], [7.801, 2.977, 23.535], [5.614, 8.232, 19.722], [0.03, 6.471, 23.734], [10.212, 4.718, 25.549], [1.368, 1.312, 21.889], [1.144, 1.22, 24.025], [9.059, 6.467, 25.121], [6.805, 10.011, 19.845], [4.266, 9.711, 20.17], [6.393, 8.22, 24.017], [3.913, 4.682, 21.685], [2.654, 6.338, 21.379], [9.173, 0.97, 21.316], [3.9, 1.261, 21.535], [2.552, 2.966, 23.543], [8.008, 6.572, 21.468], [5.274, 2.971, 23.73], [7.962, 2.964, 21.378], [9.149, 4.876, 21.421], [2.397, 6.432, 13.941], [10.325, 4.212, 17.81], [1.846, 5.054, 14.987], [7.575, 0.168, 14.756], [0.181, 5.026, 14.95], [6.453, 6.245, 12.575], [6.391, 1.463, 16.655], [0.337, 8.048, 13.893], [9.596, 2.68, 17.333], [9.065, 9.866, 14.668], [3.263, 1.122, 16.266], [7.366, 1.92, 15.03], [4.831, 1.535, 15.572], [1.458, 2.986, 19.833], [1.926, 5.564, 19.526], [10.412, 1.292, 17.986], [9.401, 2.962, 19.835], [9.655, 7.86, 18.136], [2.379, 5.269, 16.607], [9.692, 6.506, 19.282], [9.464, 9.301, 18.991], [9.912, 2.569, 15.704], [3.307, 10.224, 17.173], [2.221, 0.817, 15.001], [6.675, 8.454, 16.458], [0.592, 7.906, 17.29], [6.57, 7.894, 14.797], [7.292, 2.218, 13.264]]}, "run_times": ["melt and quench of 2 cells with the learned potential PET-MAD, 64 runs (172 atoms): 3,551 to 6,414 s each on 4 vCPUs (AMD EPYC, Intel Xeon).", "r²SCAN relaxation, 128 runs (172 atoms): 168 to 1,793 s each on 16 vCPUs (AMD EPYC, Intel Xeon).", "HSE06 single point, 2 runs (172 atoms): 1,101 to 1,253 s each on 16 vCPUs (AMD EPYC, Intel Xeon)."]}